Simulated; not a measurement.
{"formula": "C26H24Cd2N6O14", "space_group": "P-1", "property": "electric field gradients and quadrupole couplings", "method": {"name": "r²SCAN+rVV10", "program": "dft", "known_error": "In our tests on 74 crystals, 83 quadrupole couplings of various elements lay typically 10% from the measured ones, and within 25% four times in five, though small ones can be far off."}, "notes": ["The gradients are for atoms at rest. Vzz is the tensor's principal value of largest size. A coupling is the size of eQVzz/h, for the isotope's tabulated quadrupole moment Q (Stone, IAEA, INDC(NDS)-0833, 2021). A site's number counts its element's sites in the structure's order.", "Our tests had no ²H, and no ¹⁴N in a molecule. Where water or a CH₃, NH₃ or NH₄ group turns, a measured coupling is an average, and can be far smaller.", "The remaining notes are on the crystal's structure and ground state.", "The gap in r²SCAN+rVV10 is typically 20 to 30% too narrow, by our tests."], "caution": "Some of these results are doubtful; see the notes after them.", "values": {"sites": {"N1": {"Vzz_1e21_V_per_m2": -4.79, "asymmetry": 0.55, "Vzz_axis": "at 52° to its shortest bond (to C)", "isotope": "14N", "quadrupole_coupling_size_MHz": 2.37, "highest_NQR_line_MHz": 2.1}, "N2": {"Vzz_1e21_V_per_m2": -4.31, "asymmetry": 0.08, "Vzz_axis": "at 90° to its shortest bond (to C)", "isotope": "14N", "quadrupole_coupling_size_MHz": 2.13, "highest_NQR_line_MHz": 1.64}, "N3": {"Vzz_1e21_V_per_m2": -2.35, "asymmetry": 0.03, "Vzz_axis": "at 61° to its shortest bond (to O)", "isotope": "14N", "quadrupole_coupling_size_MHz": 1.16, "highest_NQR_line_MHz": 0.879}, "H1": {"Vzz_1e21_V_per_m2": 2.98, "asymmetry": 0.09, "isotope": "2H", "quadrupole_coupling_size_MHz": 0.206, "highest_NQR_line_MHz": 0.159}, "H2": {"Vzz_1e21_V_per_m2": 2.88, "asymmetry": 0.09, "isotope": "2H", "quadrupole_coupling_size_MHz": 0.199, "highest_NQR_line_MHz": 0.154}, "H3": {"Vzz_1e21_V_per_m2": 2.89, "asymmetry": 0.03, "isotope": "2H", "quadrupole_coupling_size_MHz": 0.199, "highest_NQR_line_MHz": 0.151}, "H4": {"Vzz_1e21_V_per_m2": 2.94, "asymmetry": 0.08, "isotope": "2H", "quadrupole_coupling_size_MHz": 0.204, "highest_NQR_line_MHz": 0.156}, "H5": {"Vzz_1e21_V_per_m2": 2.87, "asymmetry": 0.02, "isotope": "2H", "quadrupole_coupling_size_MHz": 0.198, "highest_NQR_line_MHz": 0.15}, "H6": {"Vzz_1e21_V_per_m2": 2.84, "asymmetry": 0.02, "isotope": "2H", "quadrupole_coupling_size_MHz": 0.196, "highest_NQR_line_MHz": 0.148}, "H7": {"Vzz_1e21_V_per_m2": 2.63, "asymmetry": 0.08, "isotope": "2H", "quadrupole_coupling_size_MHz": 0.182, "highest_NQR_line_MHz": 0.14}, "H8": {"Vzz_1e21_V_per_m2": 2.69, "asymmetry": 0.07, "isotope": "2H", "quadrupole_coupling_size_MHz": 0.186, "highest_NQR_line_MHz": 0.142}, "H9": {"Vzz_1e21_V_per_m2": 2.75, "asymmetry": 0.02, "isotope": "2H", "quadrupole_coupling_size_MHz": 0.19, "highest_NQR_line_MHz": 0.143}, "H10": {"Vzz_1e21_V_per_m2": 3.29, "asymmetry": 0.14, "isotope": "2H", "quadrupole_coupling_size_MHz": 0.227, "highest_NQR_line_MHz": 0.178}, "H11": {"Vzz_1e21_V_per_m2": 2.67, "asymmetry": 0.02, "isotope": "2H", "quadrupole_coupling_size_MHz": 0.185, "highest_NQR_line_MHz": 0.14}, "H12": {"Vzz_1e21_V_per_m2": 3.82, "asymmetry": 0.1, "isotope": "2H", "quadrupole_coupling_size_MHz": 0.264, "highest_NQR_line_MHz": 0.205}, "Cd": {"Vzz_1e21_V_per_m2": -11.0, "asymmetry": 0.2}, "C1": {"Vzz_1e21_V_per_m2": 2.28, "asymmetry": 0.41}, "C2": {"Vzz_1e21_V_per_m2": -2.93, "asymmetry": 0.72}, "C3": {"Vzz_1e21_V_per_m2": 3.8, "asymmetry": 0.3}, "C4": {"Vzz_1e21_V_per_m2": -2.33, "asymmetry": 0.57}, "C5": {"Vzz_1e21_V_per_m2": -2.02, "asymmetry": 0.1}, "C6": {"Vzz_1e21_V_per_m2": -1.93, "asymmetry": 0.08}, "C7": {"Vzz_1e21_V_per_m2": 3.68, "asymmetry": 0.19}, "C8": {"Vzz_1e21_V_per_m2": 3.62, "asymmetry": 0.19}, "C9": {"Vzz_1e21_V_per_m2": 4.23, "asymmetry": 0.12}, "C10": {"Vzz_1e21_V_per_m2": 2.5, "asymmetry": 0.32}, "C11": {"Vzz_1e21_V_per_m2": 3.75, "asymmetry": 0.26}, "C12": {"Vzz_1e21_V_per_m2": 3.64, "asymmetry": 0.28}, "C13": {"Vzz_1e21_V_per_m2": -0.63, "asymmetry": 0.89}, "O1": {"Vzz_1e21_V_per_m2": -12.8, "asymmetry": 0.55, "isotope": "17O", "quadrupole_coupling_size_MHz": 7.92, "highest_NQR_line_MHz": 2.26}, "O2": {"Vzz_1e21_V_per_m2": -22.2, "asymmetry": 0.67, "isotope": "17O", "quadrupole_coupling_size_MHz": 13.7, "highest_NQR_line_MHz": 3.83}, "O3": {"Vzz_1e21_V_per_m2": -10.3, "asymmetry": 0.83, "isotope": "17O", "quadrupole_coupling_size_MHz": 6.38, "highest_NQR_line_MHz": 1.74}, "O4": {"Vzz_1e21_V_per_m2": -22.6, "asymmetry": 0.61, "isotope": "17O", "quadrupole_coupling_size_MHz": 14.0, "highest_NQR_line_MHz": 3.96}, "O5": {"Vzz_1e21_V_per_m2": -12.9, "asymmetry": 0.81, "isotope": "17O", "quadrupole_coupling_size_MHz": 7.99, "highest_NQR_line_MHz": 2.18}, "O6": {"Vzz_1e21_V_per_m2": -12.1, "asymmetry": 0.44, "isotope": "17O", "quadrupole_coupling_size_MHz": 7.49, "highest_NQR_line_MHz": 2.17}, "O7": {"Vzz_1e21_V_per_m2": -10.2, "asymmetry": 0.95, "isotope": "17O", "quadrupole_coupling_size_MHz": 6.3, "highest_NQR_line_MHz": 1.68}}}, "structure": {"cell": {"a": 8.387, "b": 9.712, "c": 10.423, "alpha": 94.1, "beta": 103.42, "gamma": 112.46}, "sites": [["N", "2i", 0.0488, 0.0719, 0.2498], ["N", "2i", 0.1863, 0.017, 0.9267], ["N", "2i", 0.1725, 0.4759, 0.8483], ["H", "2i", 0.1011, 0.8385, 0.0383], ["H", "2i", 0.1716, 0.1401, 0.7656], ["H", "2i", 0.1811, 0.6869, 0.2454], ["H", "2i", 0.1954, 0.2764, 0.1856], ["H", "2i", 0.2565, 0.7049, 0.715], ["H", "2i", 0.2761, 0.4236, 0.5431], ["H", "2i", 0.354, 0.1071, 0.119], ["H", "2i", 0.3823, 0.2334, 1.0035], ["H", "2i", 0.3628, 0.8367, 0.9422], ["H", "2i", 0.421, 0.911, 0.3437], ["H", "2i", 0.4815, 0.9064, 0.1124], ["H", "2i", 0.4685, 0.9208, 0.6411], ["Cd", "2i", 0.2341, 0.0799, 0.4442], ["C", "2i", 0.0046, 0.3402, 0.4169], ["C", "2i", 0.0472, 0.5068, 0.7432], ["C", "2i", 0.0594, 0.7985, 0.5227], ["C", "2i", 0.0711, 0.8811, 0.9473], ["C", "2i", 0.0749, 0.1733, 0.163], ["C", "2i", 0.1103, 0.0413, 0.8073], ["C", "2i", 0.1145, 0.6317, 0.6837], ["C", "2i", 0.1335, 0.5914, 0.2949], ["C", "2i", 0.1847, 0.4414, 0.4608], ["C", "2i", 0.2496, 0.5671, 0.4007], ["C", "2i", 0.3611, 0.118, 0.0168], ["C", "2i", 0.4406, 0.6797, 0.4556], ["C", "2i", 0.4889, 0.9204, 0.0103], ["O", "2i", 0.0555, 0.1659, 0.5516], ["O", "2i", 0.1096, 0.3723, 0.9076], ["O", "2i", 0.2267, 0.8772, 0.5492], ["O", "2i", 0.3332, 0.5542, 0.8707], ["O", "2i", 0.4073, 0.0048, 0.3269], ["O", "2i", 0.4704, 0.3233, 0.4313], ["O", "2i", 0.5041, 0.7788, 0.3855]], "relaxed_in": "r²SCAN+rVV10", "starting_structure": "a measured one from the Crystallography Open Database"}, "ground_state": {"method": "r²SCAN+rVV10", "program": "dft", "energy_above_hull_meV_per_atom": 271, "magnetic_order": "none"}, "notes_on_the_results": {"notes": ["By Löwdin's projections, N1's p orbital along the axis of Vzz holds 1.55 electrons, and the two across it 1.24 each on average; N2's p orbital along the axis of Vzz holds 1.44 electrons, and the two across it 1.20 each on average; N3's p orbital along the axis of Vzz holds 1.13 electrons, and the two across it 1.06 each on average. These counts move charge from anions to cations, so they compare only between sites with like neighbours, and to about 0.03 electron. In our tests such counts followed large changes of a gradient, but not always those of about 10%.", "Where the asymmetry is near 1, Vzz's sign and axis say little.", "The remaining notes are on the crystal's structure and ground state.", "Its volume ends 5% smaller than in the measured structure from which it began. The calculation leaves out thermal and zero-point expansion."]}, "run_times": {"this_property": ["r²SCAN+rVV10 single point with electric field gradients (72 atoms, 60 k-points): 37 s on 16 vCPUs (AMD EPYC).", "r²SCAN+rVV10 single point (72 atoms, 60 k-points): 64 s on 16 vCPUs (AMD EPYC).", "Together these used 27 vCPU-minutes."]}}